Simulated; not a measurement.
{"formula": "Ca2NiTiO6", "space_group": "R-3", "property": "large polarons", "method": {"name": "r²SCAN+U (U = 2.4 eV on Ni and 1.4 eV on Ti), by Fröhlich's model and Feynman's solution of it, from the band masses, the Born charges and the vibrations at Γ", "program": "dft", "known_error": "In our tests on six simple semiconductors and halides, the electrons' coupling lay within 20% of the value that follows from measurements in five (listed by Devreese, arXiv:cond-mat/0004497) and was half of it in CuCl (whose measured phonon we took from memory), and holes, edges of d or f bands and compounds of Pb, Bi or Po weren't tested."}, "notes": ["Masses are in electron masses, at the polar phonons' energy from each band edge, and α is the Fröhlich coupling. The model leaves out short-range forces, which can trap a carrier whatever its α.", "Here k is in the reciprocal vectors of the cell that is given.", "The remaining notes are on the crystal's structure and ground state.", "In a compound of low-spin Fe, Co or Ni without moments, the gap in r²SCAN+U can be too wide as well as too narrow."], "caution": "Some of these results are doubtful; see the notes after them.", "structure": {"cell": {"a": 5.331, "c": 12.808}, "sites": [["Ca", "6c", 0, 0, 0.2479], ["Ni", "3a", 0, 0, 0], ["Ti", "3b", 0, 0, 0.5], ["O", "18f", 0.008, 0.442, 0.7489]], "relaxed_in": "r²SCAN+U (U = 2.4 eV on Ni and 1.4 eV on Ti)", "starting_structure": "a calculated one from the Alexandria database"}, "values": {"electron_frohlich_coupling": 1.07, "electron_polaron_binding_meV": 78, "electron_polaron_mass_m_e": 0.77, "hole_frohlich_coupling": 2.24, "hole_polaron_binding_meV": 166, "hole_polaron_mass_m_e": 4.5, "mean_longitudinal_polar_phonon_meV": 72}, "ground_state": {"method": "r²SCAN+U", "program": "dft", "energy_above_hull_meV_per_atom": 52, "magnetic_order": "none"}, "notes_on_the_results": {"notes": ["ε∞ is 9.22 and ε₀ is 49.1, and 1/ε∞ − 1/ε₀, as a mean over directions, is 0.0881. The longitudinal polar modes that screen most lie between 51 and 92 meV.", "Electrons, at the zone-boundary point k = (0, 0.5, 1): the conductivity mass is 0.59, and α uses ⟨√m⟩² = 0.76. Summed over the polar modes, α is 1.07, and with a mean phonon of 72 meV the length √(ħ/2mω) is 8.4 Å. The polaron is bound by 78.3 meV, and its mass is 0.77. With the band's anisotropy, the coupling is taken to add to the polaron's mass as α = 1.49 would in a round band. By direction and band, the masses run from about 0.34 to 6.8 or more, so one mass stands for them only roughly. At 0.63 Å⁻¹ from this edge the band is still within 0.05 eV of it, where even the heaviest fitted mass would put it 0.22 eV away. So the band is flatter along that way than the model takes it to be, or has another valley there, and these carriers' values are rough.", "Holes, at the zone-boundary point k = (0, 0.5, 1): the conductivity mass is 2.7, and α uses ⟨√m⟩² = 3.3. Summed over the polar modes, α is 2.24, and with a mean phonon of 72 meV the length √(ħ/2mω) is 4.0 Å. The polaron is bound by 166 meV, and its mass is 4.5. With the band's anisotropy, the coupling is taken to add to the polaron's mass as α = 2.62 would in a round band. By direction and band, the masses run from about 1.8 to 16 or more, so one mass stands for them only roughly. So heavy a carrier, with so short a length, may really be a small polaron, which this model doesn't describe. Another valley at Γ, 0.08 eV further from the gap, is left out.", "With so narrow a calculated gap, ε∞ and a light band's mass can be far off, and the polarons' values with them."]}, "run_times": {"this_property": ["r²SCAN+U DFPT Γ-point phonons, permittivity and Born charges with their ground state (10 atoms, 6×6×6 k-mesh, further k-points of its own for the field's response): 29 s on 16 vCPUs (Intel Xeon).", "r²SCAN+U single point with band energies (10 atoms, 7×7×7 k-mesh, bands at 189 k-points): 5 s on 16 vCPUs (AMD EPYC).", "r²SCAN+U single point with band energies, 2 runs (10 atoms, 7×7×7 k-mesh, bands at 3 k-points): 5 s each on 4 vCPUs (AMD EPYC).", "Together these used 9.7 vCPU-minutes."]}}